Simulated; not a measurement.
{"kind": "a ferroelectric domain wall in a random alloy", "material": "Al₀.₇₀₈Sc₀.₂₉₂N", "phase": "wurtzite (P6₃mc), whose non-polar parent has flat hexagonal layers. That phase is assumed, and needn't be the stable one, nor switch in practice", "condition": "on its own relaxed lattice", "wall": "180° wall on (11-20), the armchair inversion boundary", "method": "Plane-wave PAW DFT at 0 K, with no applied field and no zero-point energy, in the DFT code, whose builds are named with the runs below. The main method is r²SCAN+rVV10, on whose forces the structures were relaxed. The periodic cell has 240 sites and two walls, and is 24 Å long. It holds one random arrangement (number 1), with the guests spread evenly over the planes, and its lattice is the single domain's, relaxed in the host's shape. The wall's energy is the mean of four walls, from two cells in which the domains have changed places, so that the alloy's local preference for either domain cancels. One wall was then put at four places, 1.6 Å apart, which climbing elastic bands join, with the wall held flat, so that all the rows of atoms in one plane reverse together. A wall that moves row by row meets lower barriers. The learned potential PET-MAD proposed starts and steps. It relaxed 6 shaken copies of each single domain, 11 of each place of the wall and several starting paths for each band, and DFT tried the lowest. A copy of a single domain in which a row had reversed wasn't counted, though in a rich alloy one can be lower. The values in r²SCAN, PBEsol, LDA and HSE06 are single points on the main method's structures, stretched as each one's lattice of the pure host is, which tend to agree better than separate relaxations would. In a rich alloy the pure host's stretch leaves the other methods under stress. The DFT code's energies are on a shifted 2×2×1 k-mesh, at a cutoff of 540 eV (510 in HSE06). Its search for lower electronic states was on for each of those points, which were closed shells, without spin.", "numerical_checks": "One arrangement in a small cell is only a sample. Along one series of AlScN the wall's energy strayed from a smooth trend by up to about 20%. Barriers hold only for the cell that is named, since in AlN eight lone defects' effects on one changed by 100% of their mean size, on average, in a cell of twice the area.", "series": ["The 180° wall on (11-20), the armchair inversion boundary, in AlN alloyed with Sc, in arrangement 1, changing the share of its Al that is replaced", "The 180° wall on (11-20), the armchair inversion boundary, in AlN with about 29% of its Al replaced, in arrangement 1, changing the guests"], "lab_check": "No measured barrier or binding energy was found, nor any directly measured wall energy, so those are unchecked. The main method met five of six marks on walls' structure and gap, which were set beforehand. At GaN's (10-10) wall one domain's Ga layers lie 7.5 pm along c from the other's N layers, against a measured 8 ± 1 (7% less), and the wall expands by 4.7 pm, against 0 ± 4, which is the miss (1.7% of the planes' spacing; Labat et al., doi:10.1021/acsnano.5b03857). That plane is lower than (11-20), as is seen. The gap there is unchanged within 0.4%, where luminescence suggests a fall of 0.55% (arXiv:1607.04036). That met its mark only barely, so small changes of a gap shouldn't be trusted. In GaN with 31% Sc, the steps between facing columns are 2% larger for the metals, and 15% smaller for N, than those imaged in a film that its authors modelled at that share (arXiv:2312.08645).", "wall_energy_mJ_per_m2": {"r²SCAN+rVV10": 235, "r²SCAN": 225, "PBEsol": 219, "LDA": 230, "HSE06": 223}, "mean_barrier_of_the_three_steps_in_both_directions_mJ_per_m2": {"r²SCAN+rVV10": 178, "r²SCAN": 179, "PBEsol": 160, "LDA": 169, "HSE06": 176}, "agreement": "The methods agree on the sign of the wall's energy, and span 7% of the largest value. The methods agree on the sign of the mean barrier to one step of the wall, and span 11% of the largest value.", "frame": "The wall lies in the xy plane, with the domain A above it and B below, and a step moves it upwards, so that B grows. From the non-polar parent, A's cations are shifted against its anions towards +x, and B's towards −x, and at a 90° wall both towards +z as well. A row is a line of atoms along x.", "steps": [{"band": 1, "cations_in_the_rows_that_reverse": {"Al": 6, "Sc": 2}, "barrier_upwards_and_downwards_eV": {"r²SCAN+rVV10": [1.273, 1.303], "r²SCAN": [1.283, 1.31], "PBEsol": [1.16, 1.167], "LDA": [1.202, 1.219], "HSE06": [1.263, 1.274]}}, {"band": 2, "cations_in_the_rows_that_reverse": {"Sc": 3, "Al": 5}, "barrier_upwards_and_downwards_eV": {"r²SCAN+rVV10": [1.171, 1.184], "r²SCAN": [1.179, 1.193], "PBEsol": [1.051, 1.084], "LDA": [1.102, 1.127], "HSE06": [1.15, 1.171]}}, {"band": 3, "cations_in_the_rows_that_reverse": {"Al": 6, "Sc": 2}, "barrier_upwards_and_downwards_eV": {"r²SCAN+rVV10": [1.137, 1.416], "r²SCAN": [1.152, 1.427], "PBEsol": [1.028, 1.267], "LDA": [1.058, 1.313], "HSE06": [1.131, 1.407]}}], "in_r²SCAN+rVV10": {"lattice_Å": {"a": 3.239, "c": 5.006}, "shift_between_the_domains_as_a_share_of_the_pure_host's": 0.919, "wall's_area_in_the_cell_Å2": 112.3, "pure_host's_wall_energy_mJ_per_m2": 299, "bonds_and_charges": {"about": "An ion's neighbours are the counter-ions within 1.27 times the mean of its three shortest bonds.", "in_a_single_domain": {"Al": {"ions_by_number_of_neighbours": {"4": 85}, "shortest_mean_longest_bond_Å": [1.848, 1.909, 2.014], "least_and_most_Bader_charge": [2.48, 2.5]}, "N": {"least_and_most_Bader_charge": [-2.5, -1.8]}, "Sc": {"ions_by_number_of_neighbours": {"4": 35}, "shortest_mean_longest_bond_Å": [2.008, 2.068, 2.179], "least_and_most_Bader_charge": [1.86, 1.9]}}, "within_2.9_Å_of_the_walls": {"Al": {"ions_by_number_of_neighbours": {"4": 46}, "shortest_mean_longest_bond_Å": [1.839, 1.904, 2.009], "least_and_most_Bader_charge": [2.49, 2.5]}, "N": {"least_and_most_Bader_charge": [-2.5, -1.96]}, "Sc": {"ions_by_number_of_neighbours": {"4": 18}, "shortest_mean_longest_bond_Å": [1.987, 2.063, 2.165], "least_and_most_Bader_charge": [1.86, 1.9]}}}}, "gap_on_the_k-mesh,_which_misses_Γ,_in_a_single_domain_and_with_the_walls_eV": {"r²SCAN+rVV10": [4.01, 3.86], "HSE06": [4.95, 4.77]}, "structure_in_r²SCAN+rVV10": {"about": "The atoms within 2.9 Å of the plane where the domains were joined, in Å.", "cell": [[10.012, 0.0, 0.0], [0.0, 11.221, 0.0], [-0.02, 2.722, 24.358]], "atoms": ["Al -0.244 4.606 -2.479", "Al 2.191 6.425 -2.421", "N 0.295 6.440 -2.466", "N 2.684 4.564 -2.442", "Sc -0.162 10.267 -2.503", "Al 2.217 0.954 -2.427", "N 0.337 1.076 -2.470", "N 2.634 10.309 -2.334", "Sc 4.786 4.626 -2.447", "Al 7.303 6.425 -2.394", "N 5.440 6.558 -2.238", "N 7.839 4.610 -2.516", "Sc 4.797 10.251 -2.419", "Al 7.288 0.939 -2.594", "N 5.408 0.933 -2.641", "N 7.740 10.310 -2.556", "Al -0.269 1.939 -0.905", "Al 2.191 3.654 -0.839", "N 0.268 3.737 -0.845", "N 2.753 1.845 -0.832", "Al -0.185 7.277 -0.834", "Al 2.202 9.217 -0.830", "N 0.239 9.100 -0.849", "N 2.729 7.393 -0.879", "Sc 4.875 1.819 -0.895", "Al 7.338 3.717 -0.892", "N 5.439 3.722 -0.795", "N 7.803 1.916 -1.064", "Al 4.680 7.444 -0.789", "Sc 7.393 9.136 -0.873", "N 5.289 9.182 -0.720", "N 7.945 7.155 -0.827", "Sc 0.250 10.230 0.867", "Al 2.882 0.802 0.784", "N -0.146 1.063 0.792", "N 2.386 10.199 0.795", "Al 0.391 4.591 0.873", "Al 2.810 6.481 0.812", "N -0.073 6.400 0.882", "N 2.352 4.604 0.851", "Al 5.416 10.145 0.865", "Sc 7.765 0.987 0.804", "N 4.849 0.680 0.817", "N 7.380 10.236 0.833", "Sc 5.395 4.711 0.950", "Al 8.023 6.317 0.835", "N 4.695 6.619 0.861", "N 7.533 4.505 0.858", "Al 0.436 7.360 2.430", "Al 2.947 9.305 2.373", "N -0.261 9.084 2.489", "N 2.310 7.513 2.313", "Al 0.429 1.859 2.419", "Al 2.856 3.626 2.439", "N -0.128 3.677 2.467", "N 2.386 1.765 2.375", "Al 5.368 7.372 2.400", "Sc 7.714 9.187 2.508", "N 4.952 9.265 2.500", "N 7.246 7.193 2.291", "Sc 5.276 1.763 2.523", "Al 7.974 3.620 2.497", "N 4.713 3.702 2.589", "N 7.334 1.862 2.611"]}, "run_times": ["r²SCAN+rVV10 relaxation of the unit cell, with starts or steps proposed by the learned potential PET-MAD, and its Berry phases (4 atoms): 26 s on 8 vCPUs (AMD EPYC).", "r²SCAN+rVV10 relaxations and elastic bands of a clean wall in the DFT code, with starts or steps proposed by the learned potential PET-MAD (60 atoms): 322 s on 8 vCPUs (AMD EPYC).", "r²SCAN+rVV10 single points, with a search for lower electronic states (60 atoms): 61 s on 8 vCPUs (AMD EPYC).", "r²SCAN+rVV10 relaxations of the alloy's two single domains, in the DFT code, with starts or steps proposed by the learned potential PET-MAD (240 atoms): 523 s on 16 vCPUs (AMD EPYC).", "r²SCAN+rVV10 relaxations of the alloy with the wall at one place, in the DFT code, with starts or steps proposed by the learned potential PET-MAD, 5 runs (240 atoms): 206 to 390 s each on 16 vCPUs (AMD EPYC, Intel Xeon).", "r²SCAN+rVV10 elastic bands of one step of the wall, in the DFT code, with starts or steps proposed by the learned potential PET-MAD, 3 runs (240 atoms): 1,569 to 1,889 s each on 16 vCPUs (AMD EPYC).", "r²SCAN+rVV10 single points, with a search for lower electronic states (240 atoms): 2,083 s on 16 vCPUs (AMD EPYC).", "r²SCAN relaxation of the unit cell, with starts or steps proposed by the learned potential PET-MAD, and its Berry phases (4 atoms): 22 s on 8 vCPUs (AMD EPYC).", "r²SCAN single points, with a search for lower electronic states (240 atoms): 1,447 s on 16 vCPUs (AMD EPYC).", "PBEsol relaxation of the unit cell, with starts or steps proposed by the learned potential PET-MAD, and its Berry phases (4 atoms): 20 s on 8 vCPUs (AMD EPYC).", "PBEsol single points, with a search for lower electronic states (240 atoms): 600 s on 16 vCPUs (AMD EPYC).", "LDA relaxation of the unit cell, with starts or steps proposed by the learned potential PET-MAD, and its Berry phases (4 atoms): 17 s on 8 vCPUs (AMD EPYC).", "LDA single points, with a search for lower electronic states (240 atoms): 455 s on 16 vCPUs (AMD EPYC).", "HSE06 relaxation of the unit cell, with starts or steps proposed by the learned potential PET-MAD (4 atoms): 19 s on 8 vCPUs (AMD EPYC).", "HSE06 single points, with a search for lower electronic states (240 atoms): 175 s on one H200."]}